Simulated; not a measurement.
{"material": "amorphous SiO₂/largely crystalline HfO₂ with an oxide layer of Ga", "family": "dipole layers between amorphous silica and largely crystalline hafnia", "design": {"dopant": "Ga", "codopant": null, "share": 50}, "added_cations_1e14_per_cm2": {"Ga": 7.26}, "method": "Learned potentials made this structure. NEP89 quenched the two films, and PET-MAD relaxed them, and then, with every mass set to 25 u, melted the middle of the stack at 5000 K, held it at 3200 K for 4.5 ps, cooled it to 1400 K in 9 ps and then to 100 K, and relaxed it. r²SCAN at 500 eV (PAW, Γ point, dipole correction) then relaxed it for up to 12 steps, towards 0.12 eV/Å. Atoms tagged 0 stayed where the potentials put them, and those tagged 2 moved as one body. The undoped stacks' and crystalline oxides' values were calculated beforehand in the DFT code, with the same PAW files. A threshold shift is the vacuum step of a blank, which is the same stack with a layer of HfO₂, less this stack's.", "check_against_measurements": "This method missed its check: for six elements, differences between mean shifts were 0.32 V off, where 0.25 was allowed and predicting no change gives 0.44. That supports a large change's direction, and not its size. The other quantities are unchecked. No measured shift was compared for Ga.", "limits": "There is no silicon channel, gate metal or fixed charge, and the layer was put at the interface by hand. The potentials have no explicit long-range electrostatics. PET-MAD's energies favour large dipoles more than r²SCAN's do, so it probably exaggerates differences between layers. The slab's free faces can set its gap. The melt's height is fixed by an assumed volume for each oxide, which the added thickness mostly repeats.", "note": "This is one small glass. Its step scatters from glass to glass by 0.6 to 1.2 V, depending on the layer, so only the mean of many is a prediction. A state's shares are as the DFT code divides it among the atoms, and another division would give other shares.", "zero_of_the_shifts": "The blank only adds HfO₂ to HfO₂, which should shift nothing, yet its vacuum step lies 0.26 ± 0.05 V from that of the stack with no layer, for an unknown cause. So the zero of these shifts is unsure by about that much, and those from the blank were mostly more negative than the measured ones.", "threshold_shift_of_all_cells_V": {"mean": 0.137, "standard_error": 0.067, "cells": 128, "mean_from_the_stack_with_no_layer": 0.402}, "r2SCAN": {"vacuum_step_hafnia_less_silica_eV": -1.503, "slab_gap_eV": 4.113, "highest_filled_state_shares": {"Si": 0.0, "O": 0.94, "Hf": 0.02, "Ga": 0.04}, "lowest_empty_state_shares": {"Si": 0.03, "O": 0.57, "Hf": 0.14, "Ga": 0.25}, "threshold_shift_V": 0.085, "largest_force_left_eV_per_angstrom": 0.102, "dopants": {"Ga": {"effective_coordination_number": 4.12, "oxygen_bond_angstrom": 1.876, "share_of_its_oxygens_on_Si": 0.28, "share_of_its_oxygens_on_Hf": 0.64}}, "Si_O_Si_bridges": 43, "oxygens_on_one_Si": 10, "O_O_bonds": 0}, "structure_from_the_learned_potentials": {"cell_angstrom": [10.5, 10.5, 29.0], "elements": "Si O O Si Si Si Si O O Si Si O Si O O O O O O Si O O Si O O O O Si O Si O Si O O O O O O Si O O O Si O Si O Si Si O Si O Si Si O O Si O O O O O O O Si O Si O O O O O O O O O Hf Hf Hf O O O Hf O Hf O Hf O Hf Hf Hf O O O Hf O O Hf Hf O O Hf Hf O O O Hf O O Hf O O Hf O O O O O Hf Hf O O Hf O O Hf O O Hf Hf O O O O O O O O O O O Hf O O O O Ga Ga O O Ga O O O O O O Ga Ga Ga Ga O O Ga O", "tags": "00011000001101010111011001100101111101110100111110001101111001001010101012121222221222212211211211212121112211121121212211221222211121121121112211111111111111111111", "positions_angstrom": [[0.76, 0.581, 6.169], [4.452, 4.374, 8.335], [8.65, 3.185, 7.058], [1.514, 2.8, 11.355], [9.593, 4.575, 10.868], [4.683, 7.5, 6.868], [5.706, 1.906, 6.261], [0.191, 9.733, 6.876], [2.17, 0.05, 5.516], [8.631, 1.666, 6.469], [6.193, 8.487, 10.176], [4.859, 7.688, 10.668], [9.533, 9.768, 8.018], [8.719, 3.493, 14.465], [4.379, 6.017, 6.255], [0.508, 4.059, 11.409], [1.183, 1.844, 7.094], [0.934, 9.954, 11.814], [8.404, 3.726, 11.686], [7.571, 10.334, 12.099], [5.341, 3.475, 5.997], [4.243, 1.332, 10.18], [4.91, 2.813, 14.144], [3.704, 10.429, 7.771], [3.813, 7.754, 8.224], [2.242, 8.097, 13.056], [9.517, 6.141, 11.391], [9.352, 4.511, 7.662], [2.787, 3.875, 6.358], [1.199, 1.621, 14.3], [4.206, 8.718, 5.878], [7.792, 4.023, 13.167], [10.236, 9.926, 9.455], [7.728, 10.263, 13.692], [1.496, 8.322, 16.034], [7.702, 3.605, 17.634], [7.197, 1.58, 5.718], [5.697, 9.824, 9.317], [3.236, 4.277, 9.542], [9.215, 7.806, 13.816], [8.646, 0.603, 7.711], [2.993, 3.483, 10.985], [1.56, 3.396, 7.305], [2.054, 3.38, 8.851], [3.529, 7.389, 9.783], [5.232, 3.311, 18.072], [9.374, 6.45, 12.998], [2.336, 9.134, 11.839], [2.402, 8.361, 10.399], [7.62, 7.162, 8.017], [9.89, 1.242, 5.476], [4.726, 0.668, 8.801], [4.633, 0.874, 11.735], [0.961, 3.052, 15.133], [8.622, 8.436, 8.014], [10.444, 0.262, 10.82], [7.019, 7.209, 9.508], [3.662, 10.097, 12.004], [3.778, 3.911, 14.535], [9.582, 4.357, 9.258], [0.354, 4.46, 7.026], [0.263, 5.785, 13.722], [4.675, 0.869, 5.542], [4.265, 4.461, 6.71], [8.962, 0.458, 11.482], [3.661, 10.243, 6.146], [3.031, 5.842, 9.899], [8.454, 5.859, 7.433], [7.968, 5.631, 13.363], [5.608, 1.663, 7.878], [4.36, 1.959, 12.884], [6.298, 7.531, 7.13], [10.017, 0.178, 17.837], [6.622, 1.62, 23.522], [6.71, 7.897, 15.51], [5.184, 1.619, 21.996], [8.766, 10.469, 15.332], [10.44, 5.114, 21.992], [6.296, 10.368, 21.709], [9.067, 5.113, 23.46], [3.771, 6.874, 21.517], [10.434, 1.618, 21.993], [2.724, 2.701, 17.287], [5.182, 8.62, 22.002], [3.769, 10.372, 21.514], [7.77, 10.367, 23.094], [9.029, 3.358, 21.509], [3.59, 6.884, 19.378], [7.772, 6.866, 23.094], [7.773, 3.363, 23.092], [0.012, 6.878, 18.051], [2.525, 5.142, 18.91], [3.811, 8.624, 23.474], [0.906, 1.657, 18.269], [4.95, 6.88, 17.843], [9.022, 6.868, 21.51], [8.657, 10.317, 19.429], [6.432, 1.541, 17.714], [1.37, 8.619, 23.521], [10.235, 5.111, 19.874], [2.52, 6.868, 23.099], [8.917, 3.421, 19.376], [6.305, 3.367, 21.701], [10.182, 1.686, 19.892], [2.06, 0.031, 17.758], [3.738, 3.248, 19.368], [1.056, 3.366, 21.701], [6.628, 5.114, 23.522], [1.95, 7.065, 14.69], [7.719, 5.063, 19.731], [7.715, 8.527, 19.929], [2.521, 3.366, 23.095], [5.126, 1.913, 15.501], [7.2, 8.922, 11.372], [1.049, 6.868, 21.708], [4.889, 8.677, 19.77], [1.047, 10.369, 21.708], [8.952, 6.892, 19.434], [2.517, 10.37, 23.098], [9.063, 8.618, 23.465], [7.026, 10.07, 18.114], [3.532, 10.397, 19.307], [3.812, 1.619, 23.47], [3.778, 3.365, 21.513], [6.276, 5.124, 18.316], [6.297, 6.869, 21.711], [1.376, 5.116, 23.521], [10.434, 8.619, 21.994], [5.189, 5.116, 21.998], [10.172, 8.761, 19.739], [10.36, 0.775, 14.541], [3.765, 6.695, 15.13], [9.019, 10.369, 21.507], [4.888, 5.123, 19.878], [7.702, 1.704, 19.334], [6.623, 8.618, 23.524], [2.375, 1.689, 19.65], [4.612, 0.354, 17.608], [1.37, 1.622, 23.523], [4.873, 1.527, 19.882], [0.662, 8.858, 17.73], [2.392, 8.412, 19.035], [3.816, 5.117, 23.466], [9.063, 1.613, 23.467], [0.003, 3.491, 17.918], [6.392, 8.39, 18.585], [2.567, 3.874, 15.846], [9.062, 5.61, 15.989], [1.431, 5.311, 16.167], [7.759, 4.257, 15.925], [6.311, 3.52, 13.577], [6.247, 0.725, 11.753], [7.748, 1.333, 16.26], [9.287, 8.794, 16.398], [7.463, 6.896, 18.018], [1.57, 2.112, 12.815], [3.577, 1.153, 16.332], [0.815, 5.217, 18.169], [10.381, 4.586, 15.09], [8.451, 7.379, 15.55], [0.735, 1.654, 10.47], [2.457, 0.889, 14.969], [5.38, 6.77, 15.842], [6.154, 5.097, 16.176]]}, "structure_after_r2SCAN": {"cell_angstrom": [10.5, 10.5, 29.0], "elements": "Si O O Si Si Si Si O O Si Si O Si O O O O O O Si O O Si O O O O Si O Si O Si O O O O O O Si O O O Si O Si O Si Si O Si O Si Si O O Si O O O O O O O Si O Si O O O O O O O O O Hf Hf Hf O O O Hf O Hf O Hf O Hf Hf Hf O O O Hf O O Hf Hf O O Hf Hf O O O Hf O O Hf O O Hf O O O O O Hf Hf O O Hf O O Hf O O Hf Hf O O O O O O O O O O O Hf O O O O Ga Ga O O Ga O O O O O O Ga Ga Ga Ga O O Ga O", "tags": "00011000001101010111011001100101111101110100111110001101111001001010101012121222221222212211211211212121112211121121212211221222211121121121112211111111111111111111", "positions_angstrom": [[0.76, 0.581, 6.169], [4.452, 4.374, 8.335], [8.65, 3.185, 7.058], [1.539, 2.862, 11.28], [9.666, 4.667, 10.827], [4.683, 7.5, 6.868], [5.706, 1.906, 6.261], [0.191, 9.733, 6.876], [2.17, 0.05, 5.516], [8.631, 1.666, 6.469], [6.196, 8.508, 10.199], [4.862, 7.695, 10.677], [9.533, 9.768, 8.018], [8.827, 3.695, 14.359], [4.379, 6.017, 6.255], [0.581, 4.154, 11.368], [1.183, 1.844, 7.094], [0.97, 10.049, 11.763], [8.474, 3.835, 11.621], [7.591, 10.398, 12.088], [5.341, 3.475, 5.997], [4.248, 1.378, 10.15], [4.988, 3.005, 14.005], [3.704, 10.429, 7.771], [3.813, 7.754, 8.224], [2.299, 8.167, 12.93], [9.605, 6.249, 11.277], [9.352, 4.511, 7.662], [2.787, 3.875, 6.358], [1.242, 1.766, 14.225], [4.206, 8.718, 5.878], [7.874, 4.189, 13.076], [10.248, 9.945, 9.442], [7.777, 10.417, 13.683], [1.692, 8.547, 15.882], [7.825, 3.905, 17.507], [7.197, 1.58, 5.718], [5.69, 9.833, 9.33], [3.238, 4.313, 9.518], [9.324, 7.984, 13.649], [8.646, 0.603, 7.711], [3.037, 3.522, 10.951], [1.56, 3.396, 7.305], [2.054, 3.38, 8.851], [3.533, 7.42, 9.779], [5.351, 3.637, 17.882], [9.474, 6.605, 12.875], [2.373, 9.242, 11.76], [2.439, 8.467, 10.325], [7.62, 7.162, 8.017], [9.89, 1.242, 5.476], [4.726, 0.668, 8.801], [4.67, 0.957, 11.697], [1.06, 3.231, 15.013], [8.622, 8.436, 8.014], [10.447, 0.325, 10.78], [7.023, 7.239, 9.513], [3.693, 10.193, 11.987], [3.868, 4.13, 14.337], [9.582, 4.357, 9.258], [0.354, 4.46, 7.026], [0.356, 5.944, 13.595], [4.675, 0.869, 5.542], [4.265, 4.461, 6.71], [8.966, 0.502, 11.432], [3.661, 10.243, 6.146], [3.012, 5.879, 9.881], [8.454, 5.859, 7.433], [8.053, 5.799, 13.248], [5.608, 1.663, 7.878], [4.426, 2.085, 12.806], [6.298, 7.531, 7.13], [10.13, 0.504, 17.582], [6.787, 1.942, 23.316], [6.866, 8.167, 15.36], [5.349, 1.94, 21.79], [8.791, 10.73, 15.324], [10.604, 5.436, 21.786], [6.461, 10.689, 21.503], [9.232, 5.434, 23.254], [3.935, 7.196, 21.31], [10.599, 1.94, 21.787], [2.86, 2.95, 17.117], [5.346, 8.942, 21.796], [3.933, 10.694, 21.307], [7.934, 10.689, 22.888], [9.193, 3.68, 21.302], [3.747, 7.185, 19.176], [7.937, 7.188, 22.888], [7.937, 3.685, 22.886], [0.18, 7.166, 17.88], [2.683, 5.438, 18.709], [3.975, 8.946, 23.268], [1.048, 1.949, 18.066], [5.101, 7.184, 17.645], [9.187, 7.19, 21.303], [8.816, 10.635, 19.222], [6.527, 1.858, 17.568], [1.535, 8.941, 23.315], [10.402, 5.411, 19.677], [2.684, 7.19, 22.892], [9.06, 3.718, 19.187], [6.47, 3.688, 21.494], [10.329, 1.974, 19.682], [2.184, 0.3, 17.618], [3.865, 3.556, 19.17], [1.22, 3.688, 21.495], [6.792, 5.436, 23.316], [2.073, 7.213, 14.594], [7.883, 5.386, 19.549], [7.871, 8.856, 19.721], [2.686, 3.688, 22.889], [5.188, 2.148, 15.384], [7.19, 8.964, 11.404], [1.213, 7.19, 21.502], [5.059, 8.987, 19.572], [1.211, 10.691, 21.501], [9.1, 7.203, 19.232], [2.682, 10.691, 22.892], [9.227, 8.94, 23.258], [7.222, 10.367, 17.837], [3.662, 10.686, 19.141], [3.977, 1.941, 23.264], [3.942, 3.687, 21.306], [6.428, 5.443, 18.142], [6.462, 7.191, 21.504], [1.54, 5.438, 23.315], [10.598, 8.941, 21.788], [5.353, 5.438, 21.791], [10.332, 9.092, 19.524], [10.381, 0.964, 14.464], [3.903, 6.871, 14.975], [9.183, 10.691, 21.301], [5.044, 5.446, 19.685], [7.842, 1.992, 19.161], [6.787, 8.939, 23.318], [2.511, 1.991, 19.47], [4.748, 0.601, 17.463], [1.534, 1.944, 23.316], [5.03, 1.838, 19.672], [0.798, 9.142, 17.514], [2.545, 8.694, 18.855], [3.981, 5.439, 23.26], [9.227, 1.935, 23.261], [0.138, 3.784, 17.731], [6.551, 8.714, 18.362], [2.68, 4.08, 15.658], [9.192, 5.835, 15.858], [1.55, 5.515, 16.006], [7.876, 4.49, 15.78], [6.395, 3.682, 13.456], [6.279, 0.789, 11.711], [7.811, 1.737, 16.08], [9.448, 9.012, 16.265], [7.616, 7.204, 17.83], [1.624, 2.172, 12.73], [3.678, 1.348, 16.19], [0.963, 5.504, 17.988], [10.478, 4.768, 14.967], [8.599, 7.612, 15.396], [0.702, 1.733, 10.422], [2.487, 1.033, 14.909], [5.528, 7.036, 15.642], [6.297, 5.368, 16.001]]}, "run_times": ["melt and quench of 2 cells with the learned potential PET-MAD, 64 runs (164 atoms): 2,658 to 6,344 s each on 4 vCPUs (AMD EPYC, Intel Xeon).", "r²SCAN relaxation, 128 runs (164 atoms): 89 to 1,094 s each on 16 vCPUs (AMD EPYC, Intel Xeon).", "HSE06 single point, 4 runs (164 atoms): 358 to 728 s each on 16 vCPUs (AMD EPYC, Intel Xeon)."]}